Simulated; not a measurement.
{"formula": "Ba6Rh2PBr3", "space_group": "C2/m", "property": "band gap", "method": {"name": "HSE06, without phonons or spin–orbit coupling, but for the values that name the coupling", "program": "dft", "known_error": "In our tests on 13 compounds of Ru, Rh or Os without moments, to which it gave under 2.3 eV, HSE06's gap was always wider than the measured one, by 0.35 eV on average."}, "notes": ["Coordinates of k are in the reciprocal axes of the conventional cell."], "structure": {"cell": {"a": 7.876, "b": 13.642, "c": 8.264, "beta": 108.54}, "sites": [["Ba", "4i", 0.2705, 0, 0.7909], ["Ba", "8j", 0.2398, 0.1701, 0.2092], ["Rh", "4g", 0, 0.3331, 0], ["P", "2a", 0, 0, 0], ["Br", "2d", 0, 0.5, 0.5], ["Br", "4h", 0, 0.1651, 0.5]], "relaxed_in": "r²SCAN+rVV10", "starting_structure": "a calculated one from the Alexandria database"}, "values": {"band_gap_eV": 1.2, "gap_type": "direct", "valence_top_at": "zone-boundary point k = (0, 0, 0.5)", "conduction_bottom_at": "zone-boundary point k = (0, 0, 0.5)", "least_direct_gap_eV": 1.2, "band_gap_with_spin_orbit_eV": 1.2}, "ground_state": {"method": "r²SCAN+rVV10", "program": "dft", "energy_above_hull_meV_per_atom": 0, "band_gap_eV": 1.12, "magnetic_order": "none"}, "notes_on_the_results": {"notes": ["The valence bands are as high at a point near k = (0.09, 0, −0.29), to within 0.01 eV.", "Spin–orbit coupling doesn't change the gap in r²SCAN on this structure, and so is taken not to change HSE06's."]}, "run_times": {"this_property": ["HSE06 single point with band energies (12 atoms, 36 k-points, bands at 4 k-points): 20 s on 32 vCPUs (AMD EPYC).", "r²SCAN single point, 2 runs (12 atoms): 11 s (3×3×3 k-mesh) and 27 s (100 k-points) on 4 vCPUs (Intel Xeon).", "r²SCAN single point with band energies (12 atoms, 3×3×3 k-mesh, bands at 80 k-points): 7 s on 16 vCPUs (AMD EPYC).", "r²SCAN single point with band energies, 2 runs (12 atoms, 3×3×3 k-mesh): 19 s (bands at 30 k-points) and 20 s (bands at 25 k-points) on 4 vCPUs (Intel Xeon).", "r²SCAN+SOC single point with band energies (12 atoms, 3×3×3 k-mesh, with a search for the band edges over many further k-points): 37 s on 16 vCPUs (Intel Xeon).", "Together these used 28 vCPU-minutes.", "Of these, the runs added for a study of the band edges with spin–orbit coupling (methods run: r²SCAN, r²SCAN+SOC) used 17 vCPU-minutes.", "A calculation may also rest on runs that weren't added for it."]}}